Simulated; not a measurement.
{"formula": "Sc5ZrZn4", "space_group": "P4/mmm", "property": "surface energy and work function", "of": {"face": "(1 0 0)", "terminations": ["Zn (out of ZrZn4), with 5 Sc at 1.65 Å beneath it as cut", "ZrZn3 (out of ZrZn4), with 5 Sc at 1.65 Å beneath it as cut"]}, "method": {"name": "r²SCAN on a slab", "program": "dft", "known_error": "In our r²SCAN tests, work functions were 0.2 eV too low on average and up to 0.7 (37 faces of 16 crystals), and five elements' mean surface energies within 21% of measurement; compounds' are untested."}, "notes": ["The surface stress is rough: in our test on one face of a metal, it went from 0.8 to 1.9 N/m with the mesh and the thickness.", "The cut shares one plane's atoms unevenly between the two sides, and a face that ends in a whole plane can have very different values.", "The slab's two sides differ, so its energy and stress are their means, and any pair of numbers is in the order of the terminations.", "The slab is bare and stoichiometric. A learned potential (PET-OMat) chose its cut and starting positions, from which r²SCAN relaxed it, with its middle held. A reconstruction may have been missed, and no other thickness was tried."], "values": {"mean_surface_energy_J_per_m2": 1.62, "work_function_eV": [3.59, 3.78], "mean_tensile_surface_stress_averaged_over_directions_N_per_m": 1.4, "outer_atoms_move_out_from_slab_middle_A": [{"Zn": -0.02}, {"Zr": -0.21, "Zn": 0.01}]}, "structure": {"cell": {"a": 3.297, "c": 18.029}, "sites": [["Sc", "1a", 0, 0, 0], ["Sc", "2g", 0, 0, 0.1868], ["Sc", "2g", 0, 0, 0.3767], ["Zr", "1d", 0.5, 0.5, 0.5], ["Zn", "2h", 0.5, 0.5, 0.0941], ["Zn", "2h", 0.5, 0.5, 0.2808]], "relaxed_in": "r²SCAN", "starting_structure": "a calculated one from the Alexandria database", "slab": {"atoms": 40, "thickness_A": 13.2, "surface_cell": {"a": 3.3, "b": 18.03, "gamma": 90.0}}}, "ground_state": {"method": "r²SCAN", "program": "dft", "energy_above_hull_meV_per_atom": 18, "magnetic_order": "none"}, "notes_on_the_results": {"notes": ["The cut breaks 26.9 Sc–Zn (2.87 to 2.90 Å), 8.4 Sc–Sc (3.30 Å), 6.7 Sc–Zr (3.22 Å), 6.7 Zn–Zn (3.30 Å) and 1.7 Zr–Zr (3.30 Å) bonds per nm², for the two new faces together.", "Another cut of this face gives 1.58 J/m², as the mean of its two sides."]}, "run_times": {"this_property": ["The learned potential PET-OMat, first guess at the structure, which DFT may not use (10 atoms): 7 s on 4 vCPUs (AMD EPYC).", "The learned potential PET-OMat, screening and relaxations of candidate slabs, 3 runs (at most 112 atoms): from 29 s (1 face) to 2.5 min (15 faces) on 16 vCPUs, summing to 3.6 min.", "r²SCAN relaxation in a fixed cell, 5 runs (cell with vacuum): from 8 s (10 atoms, 121 k-points, 3 steps) to 2.5 min (40 atoms, 22 k-points, 6 steps) on 16 vCPUs, summing to 4.2 min.", "r²SCAN single point, 6 runs: from 8 s (10 atoms, 1,156 k-points) to 50 s (40 atoms, 51 k-points, cell with vacuum) on 16 vCPUs, summing to 2.8 min.", "r²SCAN single point, 2 runs (10 atoms, 289 k-points, cell with vacuum): 66 to 67 s each on 4 vCPUs (Intel Xeon).", "Together these used 3.0 vCPU-hours.", "These runs were for 5 cuts of its faces together."]}}